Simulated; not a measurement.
{"formula": "CaB2S4", "space_group": "Cccm", "property": "Seebeck coefficient against doping and temperature", "of": {"carriers": "holes"}, "method": {"name": "Boltzmann equation at a constant relaxation time, on HSE06's bands with spin–orbit coupling, as our own script fitted them to its levels and r²SCAN's", "program": "The DFT code and BoltzTraP2 26.3.1", "known_error": "In our only tests with gaps over 1 eV in r²SCAN, on three oxides and TiCoSb, whose gaps reach 2.2 eV, it fell short of all 14 measured coefficients, typically by a third. Our checks add no k-points between the lines that a note describes, so a value can occasionally be off by several times what they show, above all where many bands cross near an edge, as in a supercell."}, "notes": ["Each mass is that of one parabolic band with as many holes and the same conductivity or Seebeck coefficient.", "The values without an axis are for grains of all orientations side by side.", "While one sign of carrier conducts, the coefficient depends on how the relaxation time changes with energy, and not on its length. The second set of values has scattering in proportion to the density of states, which in doped crystals missed measurements by more, nearly always falling short, and sometimes had the wrong sign.", "The highest power factor is sought among the dopings of 10¹⁷ to 10²¹ per cm³ that give the coefficient the carriers' own sign, and leave the Fermi level within 0.5 eV of the gap.", "Doping only moves the Fermi level in the static crystal's bands, which is crude at 10²¹ per cm³. Phonon drag and polarons are left out, and whether the crystal can be so doped or so heated isn't calculated.", "The remaining notes are on the crystal's structure and ground state.", "The gap in r²SCAN is typically 20 to 30% too narrow, by our tests."], "values": {"net_doping_per_cm3": [1e+18, 1e+19, 1e+20, 1e+21], "seebeck_coefficient_microvolt_per_K": {"300 K": [545, 349, 169, 51], "600 K": [644, 446, 253, 94], "900 K": [698, 500, 304, 128]}, "seebeck_coefficient_with_scattering_by_density_of_states_microvolt_per_K": {"300 K": [477, 281, 112, 32], "600 K": [578, 381, 193, 61], "900 K": [638, 440, 247, 86]}, "seebeck_coefficient_by_axis_microvolt_per_K": {"a": {"300 K": [543, 347, 168, 53], "600 K": [644, 446, 254, 96], "900 K": [700, 502, 306, 131]}, "b": {"300 K": [523, 326, 148, 44], "600 K": [622, 424, 234, 85], "900 K": [680, 482, 288, 119]}, "c": {"300 K": [636, 435, 221, 56], "600 K": [686, 487, 286, 102], "900 K": [723, 524, 326, 135]}}, "conductivity_over_relaxation_time_1e18_per_ohm_m_s": {"300 K": [0.047, 0.47, 4.7, 37], "600 K": [0.043, 0.43, 4.2, 36], "900 K": [0.039, 0.39, 3.9, 34]}, "conductivity_over_relaxation_time_by_axis_1e18_per_ohm_m_s": {"a": {"300 K": [0.043, 0.43, 4.2, 34], "600 K": [0.039, 0.39, 3.8, 33], "900 K": [0.035, 0.35, 3.5, 31]}, "b": {"300 K": [0.079, 0.78, 6.9, 42], "600 K": [0.06, 0.59, 5.6, 41], "900 K": [0.049, 0.49, 4.8, 38]}, "c": {"300 K": [0.02, 0.21, 2.9, 36], "600 K": [0.031, 0.31, 3.3, 35], "900 K": [0.033, 0.33, 3.3, 33]}}, "fermi_level_below_the_valence_band_top_eV": {"300 K": [-0.1, -0.03, 0.04, 0.21], "600 K": [-0.25, -0.13, 0.0, 0.2], "900 K": [-0.44, -0.26, -0.07, 0.17]}, "conductivity_mass_in_electron_masses": {"300 K": [0.6, 0.6, 0.61, 0.76], "600 K": [0.65, 0.65, 0.67, 0.78], "900 K": [0.72, 0.72, 0.73, 0.82]}, "seebeck_mass_in_electron_masses": {"300 K": [1.5, 1.5, 1.6, 1.7], "600 K": [1.6, 1.6, 1.6, 1.7], "900 K": [1.6, 1.6, 1.6, 1.6]}, "highest_power_factor_over_relaxation_time_1e10_W_per_m_K2_s": {"300 K": 14, "600 K": 36, "900 K": 58}, "doping_at_that_power_factor_per_cm3": {"300 K": 2e+20, "600 K": 4e+20, "900 K": 7e+20}, "seebeck_coefficient_at_that_power_factor_microvolt_per_K": {"300 K": 134, "600 K": 145, "900 K": 154}, "gap_of_these_bands_eV": 3.25}, "structure": {"cell": {"a": 5.179, "b": 9.852, "c": 9.879}, "sites": [["Ca", "4a", 0, 0, 0.25], ["B", "8l", 0.0004, 0.2549, 0], ["S", "8k", 0.25, 0.25, 0.1454], ["S", "8l", 0.2427, 0.8955, 0]], "relaxed_in": "r²SCAN", "starting_structure": "a guess, made by putting other elements into another crystal's structure, and relaxing or resizing it with learned potentials"}, "ground_state": {"method": "r²SCAN", "program": "dft", "energy_above_hull_meV_per_atom": 0, "magnetic_order": "none"}, "notes_on_the_results": {"notes": ["The bands are r²SCAN's, corrected by a fit to HSE06's own levels at 45 k-points. Near the edges the fit misses a point that is left out of it by about 3 meV, on average.", "The bands have a gap of 3.25 eV, against a gap of 2.50 eV in r²SCAN with spin–orbit coupling.", "Within 0.3 eV of their top, the valence bands have maxima at Γ (one valley), at the zone-boundary point k = (0, 1, 0) (one valley, 0.04 eV lower) and at Γ (one valley, 0.24 eV lower). Here k is in the reciprocal axes of the conventional cell. Valleys with a barrier of under 15 meV between them count as one. Where two bands cross, the interpolation can make the crossing look like a valley.", "The sums count the calculated bands' states within 1.2 eV of the band edges, with BoltzTraP2's limit on the Fermi function's argument (fd._FD_XMAX) set to 60. For the second set, our script finds the mean squared velocity at each energy in bins of 0.005 meV, on up to eight randomly shifted k-meshes.", "BoltzTraP2 interpolated the bands from 690 k-points that symmetry leaves distinct, and misses further points near the edges by about 1 meV. The crystal's lattice planes lie up to 9.9 Å apart, so each k-point near a band edge was put on a line of 12 across the zone, at right angles to those planes. As a check, the sums were repeated with lines of half as many, and with a Fourier series that is smoother from one line to the next, each time with other random shifts. That changes the given tables of Seebeck coefficients and conductivities by 2% or less, with a coefficient's size taken as at least 86 μV/K and at most 500."]}, "run_times": {"this_property": ["r²SCAN+SOC single point with band energies, 5 runs (14 atoms, 48 k-points): from 7 s (bands at 8 k-points) to 48 s (bands at 151 k-points) on 16 vCPUs (AMD EPYC), summing to 2.0 min.", "Gaussian-process model of a hybrid's correction to the bands, 3 runs: 1 s each on 4 vCPUs (AMD EPYC), summing to 3 s.", "HSE06+SOC single point with band energies, 2 runs (14 atoms, 24 k-points, light settings): 72 s (bands at 15 k-points) and 85 s (bands at 19 k-points) on 16 vCPUs (AMD EPYC).", "r²SCAN+SOC single point with band energies, 3 runs (14 atoms, 48 k-points): from 92 s to 2.6 min (both of those: bands at 136 k-points) on 16 vCPUs (Intel Xeon), summing to 5.8 min.", "BoltzTraP2, band interpolation and Boltzmann transport, 3 runs (14 atoms, 9 bands): from 11 s (690 irreducible k-points) to 16 s (563 irreducible k-points) on 4 vCPUs (AMD EPYC), summing to 39 s.", "BoltzTraP2, band interpolation and search for valleys (14 atoms, 9 bands, 287 irreducible k-points): 2 s on 4 vCPUs (AMD EPYC).", "Together these used 2.8 vCPU-hours."]}}